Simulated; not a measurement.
{"formula": "Cu4O(AsO4)2", "space_group": "Pnma", "property": "orbital make-up of the electronic states", "method": {"name": "r²SCAN+U (U = 3 eV on Cu), with Löwdin's projections of the states", "program": "our DFT code", "known_error": "In our tests on eleven compounds of Cr to Ni, VASP's U, which acts on other orbitals than our DFT code's, gave the d states 1 to 9 points more of the valence edge, in one made the lowest empty state another band's, and moved the d states' centre up by up to 0.4 eV and the anion's p down by up to 0.6 in the five where those were compared, while another choice of orbitals often changes a share by 10 to 60% of itself."}, "notes": ["Our DFT code projects the states on free atoms' orbitals, made orthogonal by Löwdin's method, and our own script averages over energy, so counts and shares are approximate.", "A shell's centre is the mean energy of the middle 80% of its filled states, over all its element's atoms, and its marks are the means around their 10% and 90% points. Its count includes its share of the bonds, so a formally empty shell has one too.", "What a shell has below the lowest energy that is counted, as in the 2s bands of N, O and F, is left out, so its count can be short.", "Energies are from the valence-band top, and states are counted down to −12 eV, or −17 for As 4s. A shell may have gaps between its marks, so its centre is a mean and needn't be a level. Weight in a distant band can pull a mark far out, and the centre too.", "The U lowers the filled states of the shell that it acts on and raises the empty ones, so these figures depend on its size.", "The shares of the highest filled and the lowest empty state are means over any states that are degenerate with them. Those within 0.3 eV can differ, since a flatter band nearby can outweigh that state.", "The rest of the states lies in shells that aren't named, such as most elements' outer s, or in no orbital, as between the atoms. Most metals' empty p shells aren't projected on, so their neighbours' counts and shares take in part of that weight.", "The remaining notes are on the crystal's structure and ground state.", "In our tests on ten oxides and oxychlorides of divalent Cu, the gap in r²SCAN with a U missed measured ones by 0.4 eV on average, and was from 1.0 too narrow to 0.4 too wide.", "r²SCAN+U can choose the wrong magnetic order, or give one to a crystal that really has none."], "caution": "The crystal's structure or ground state is in some doubt; see the notes after the results.", "structure": {"cell": {"a": 8.265, "b": 6.382, "c": 13.923}, "sites": [["Cu", "4c", 0.0814, 0.25, 0.0847], ["Cu", "4c", 0.3646, 0.25, 0.9461], ["Cu", "8d", 0.1445, 0.0064, 0.6543], ["As", "4c", 0.1594, 0.25, 0.414], ["As", "4c", 0.4999, 0.25, 0.6572], ["O", "4c", 0.0979, 0.25, 0.5314], ["O", "4c", 0.1116, 0.25, 0.7395], ["O", "4c", 0.1305, 0.25, 0.9361], ["O", "4c", 0.3124, 0.25, 0.0872], ["O", "4c", 0.3571, 0.25, 0.4014], ["O", "8d", 0.0888, 0.0265, 0.3614], ["O", "8d", 0.1181, 0.5348, 0.1506]], "relaxed_in": "r²SCAN+U (U = 3 eV on Cu)", "starting_structure": "a measured one from the Crystallography Open Database"}, "values": {"filled_shells": {"Cu 3d": {"electrons_per_atom": 9.2, "centre_eV": -3.24, "lower_mark_eV": -5.5, "upper_mark_eV": -1.2}, "As 4s": {"electrons_per_atom": 0.5, "centre_eV": -9.26, "lower_mark_eV": -9.6, "upper_mark_eV": -6.2}, "As 4p": {"electrons_per_atom": 1.2, "centre_eV": -5.3, "lower_mark_eV": -6.7, "upper_mark_eV": -2.2}, "O 2p": {"electrons_per_atom": 5.1, "centre_eV": -3.08, "lower_mark_eV": -6.7, "upper_mark_eV": -0.7}}, "shares_within_0.3_eV_of_the_valence_band_top_percent": {"O 2p": 71, "Cu 3d": 25, "As 4p": 1, "the rest": 3}, "shares_within_0.3_eV_of_the_conduction_band_bottom_percent": {"Cu 3d": 69, "O 2p": 23, "As 4p": 1, "As 4s": 1, "the rest": 7}, "shares_of_the_highest_filled_state_percent": {"O 2p": 74, "Cu 3d": 23, "As 4p": 1, "the rest": 2}, "shares_of_the_lowest_empty_state_percent": {"Cu 3d": 69, "O 2p": 21, "As 4p": 1, "As 4s": 1, "the rest": 7}}, "ground_state": {"method": "r²SCAN+U", "program": "our DFT code", "energy_above_hull_meV_per_atom": 8, "magnetic_order": "antiferromagnetic"}, "notes_on_the_results": {"notes": ["The remaining notes are on the crystal's structure and ground state.", "In its magnetic order, a distortion shifts atoms by up to 0.02 Å, which is averaged out in the structure that is given.", "The electrons with a U may settle in several states, and this is the lowest that a search found in this cell."]}, "run_times": {"this_property": ["Our DFT code, r²SCAN+U single point with density of states (120 atoms, 3×3×3 k-mesh, 140-point k-mesh for the density of states, spin-polarised): 22 min on 32 vCPUs (AMD EPYC)."]}}